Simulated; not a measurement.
{"formula": "ZnAlSbTe", "space_group": "R3m", "property": "point defect", "of": {"defect": "Si on Al's site"}, "method": {"name": "HSE06 supercell at one k-point, with the atoms held where r²SCAN+rVV10 left them after a search in PBEsol, and corrected for its size", "program": "VASP 6.6.1, with our DFT code for the band gap and the permittivities, and pydefect 0.10.1 for the correction", "known_error": "Twenty donors' levels were 0.13 eV from measured ones on average, but the eight deeper than 0.1 eV were 0.3 off and the worst 1.2."}, "notes": ["Charges from +1 to −3 were calculated, in a supercell of 48 atoms whose images lie 11.5 Å apart. There, at one mean-value k-point, away from Γ, VASP relaxed 21 defect structures with PBEsol, and then, with r²SCAN+rVV10, the best at each charge that the defect held. A relaxation stops, often at its first step in the second functional, once it is predicted to gain under 4 meV more in the first or 8 meV in the second, and that gain is counted. One that runs out of steps may have up to 50 meV left. The size correction (after Kumagai and Oba) uses a static permittivity of 11.0 to 11.2 by axis.", "Only the nearest neighbours are listed, so longer bonds may be left out.", "The remaining notes are on the crystal's structure and ground state.", "The gap in r²SCAN+rVV10 is typically 20 to 30% too narrow, by our tests.", "With spin–orbit coupling a gap in r²SCAN+rVV10 is usually too narrow, so it needn't be nearer the real one than the gap without."], "values": {"host_band_gap_eV": 2.05, "stable_charges": [1, -1], "further_charges_may_be_stable": true, "transition_levels": [{"charges": "+1/-1", "above_valence_band_eV": 1.67, "below_conduction_band_eV": 0.38}]}, "structure": {"cell": {"a": 4.33, "c": 21.197}, "sites": [["Zn", "3a", 0, 0, 0], ["Al", "3a", 0, 0, 0.4969], ["Sb", "3a", 0, 0, 0.1229], ["Te", "3a", 0, 0, 0.6225]], "relaxed_in": "r²SCAN+rVV10", "starting_structure": "a calculated one from the Alexandria database"}, "ground_state": {"method": "r²SCAN+rVV10", "program": "our DFT code", "energy_above_hull_meV_per_atom": 9, "magnetic_order": "none"}, "notes_on_the_results": {"notes": ["VASP then ran HSE06 on four of the defect's structures and on the perfect cell, with the atoms held. Those are the states that were stable in r²SCAN or might become so, and the hybrid hasn't tested any other charge. The valence-band top is the perfect cell's highest level, moved by r²SCAN's step from its k-point to the true top, and the gap of 2.1 eV is HSE06's by our DFT code. These values leave out spin–orbit coupling, which narrows the ground state's gap by 0.22 eV.", "As the Fermi level rises through the gap, the defect's charge goes from +1 to −1. (+1/−1) lies 1.67 eV above the valence-band top and 0.38 eV below the conduction-band bottom. It takes more than one electron at once, but there the charge 0 lies 0.02 eV higher, so near that a negative U isn't shown.", "Counting from the valence-band top, the study from r²SCAN+rVV10's energies, in the same gap, has (+1/0) at 1.57 eV; (0/−1) at 1.58 eV.", "At a charge of +1, it has 3 Sb at 2.61 Å and 1 Te at 2.60 Å, where Al had 3 Sb at 2.64 Å and 1 Te at 2.66 Å. At a charge of −1, it has 3 Sb at 2.63 Å and 3 Zn at 3.08 to 3.14 Å, where Al had 3 Sb at 2.64 Å and 1 Te at 2.66 Å (of which 1 Te is now 4.11 Å away), and lies 1.6 Å off the site."]}, "run_times": {"this_property": ["Our DFT code, r²SCAN single point, 2 runs (4 atoms): 4 s (108 k-points) and 7 s (392 k-points) on 4 vCPUs (Intel Xeon 6975P-C).", "Our DFT code, r²SCAN single point with band energies, 3 runs (4 atoms): from 6 s (196 k-points, bands at 4 k-points) to 7 s (108 k-points, bands at 9 k-points) on 4 vCPUs, summing to 20 s.", "Our DFT code, HSE06 single point (4 atoms, 108 k-points): 27 s on 16 vCPUs (AMD EPYC).", "Our DFT code, r²SCAN DFPT Γ-point phonons, permittivity and Born charges with their ground state (4 atoms, 196 k-points, further k-points of its own for the field's response): 30 s on 16 vCPUs (AMD EPYC).", "pydefect, finite-size charge corrections, 30 runs: 2 to 3 s each on 4 vCPUs, summing to 67 s.", "Its runs, timed or not, include those on the perfect crystal, and the semilocal search for the defect's structures."]}}